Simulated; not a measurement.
{"formula": "GeSiO4", "space_group": "P3_121", "property": "electronic permittivity and Born charges", "method": {"name": "HSE06 perturbation theory, with the ions held, on the structure from r²SCAN", "program": "dft", "known_error": "In our tests of HSE06 on 19 crystals without moments, the electronic permittivity was typically 2% from the measured one, and at worst 35% too low."}, "notes": ["The indices and the reflectance, at normal incidence, hold well below the gap and above the vibrations, and the polarisability is by Clausius and Mossotti's relation. A single permittivity is a mean over directions, and the single index and the reflectance follow from the mean electronic permittivity. The principal indices are listed lowest first, and the birefringence is their spread.", "Tensors have x along a and y in the plane of a and b, and a Born tensor is that of the atom at its site's listed position, with a row for each direction of the field. An element's sites are numbered in the structure's order.", "The structure's stability wasn't tested in HSE06.", "The remaining notes are on the crystal's structure and ground state.", "The gap in r²SCAN is typically 20 to 30% too narrow, by our tests."], "values": {"electronic_permittivity": 2.56, "refractive_index": 1.6, "principal_refractive_indices": [1.594, 1.594, 1.611], "birefringence": 0.018, "reflectance_below_the_gap": 0.053, "electronic_polarisability_Å3_per_formula_unit": 6.39, "electronic_permittivity_tensor": [[2.54, 0, 0], [0, 2.54, 0], [0, 0, 2.6]], "born_charges_e": [{"site": "Ge", "mean": 3.44, "tensor": [[3.07, 0, 0], [0, 3.69, -0.31], [0, 0.26, 3.54]]}, {"site": "Si", "mean": 3.4, "tensor": [[3.05, 0, 0], [0, 3.64, -0.63], [0, 0.52, 3.51]]}, {"site": "O1", "mean": -1.7, "tensor": [[-1.3, -0.5, -0.37], [-0.34, -1.99, -0.76], [-0.15, -0.72, -1.81]]}, {"site": "O2", "mean": -1.72, "tensor": [[-1.35, -0.51, -0.26], [-0.54, -2.09, -0.63], [-0.29, -0.77, -1.72]]}]}, "structure": {"cell": {"a": 4.95, "c": 11.063}, "sites": [["Ge", "3a", 0.4577, 0, "1/3"], ["Si", "3b", 0.4588, 0, "5/6"], ["O", "6c", 0.1063, 0.7015, 0.2791], ["O", "6c", 0.1254, 0.7195, 0.7867]], "relaxed_in": "r²SCAN", "starting_structure": "an ordered model of a disordered alloy, made by putting other elements into a structure from the Materials Project or the Crystallography Open Database and relaxing it with the learned potential PET-OMat"}, "ground_state": {"method": "r²SCAN", "program": "dft", "energy_above_hull_meV_per_atom": 41, "magnetic_order": "none"}, "run_times": {"this_property": ["HSE06 single point (18 atoms, 18 k-points): 18 s on 16 vCPUs (AMD EPYC).", "HSE06 DFPT permittivity and Born charges with their ground state (18 atoms, 18 k-points): 2.6 min on 16 vCPUs (AMD EPYC).", "Together these used 47 vCPU-minutes."]}}